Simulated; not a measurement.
{"formula": "Na2HfSi2O7", "space_group": "P-1", "property": "point defect", "of": {"defect": "N on O's site", "site": ["O", "2i", 0.2196, 0.6139, 0.8348]}, "method": {"name": "HSE06 supercell at one k-point, with the atoms held where r²SCAN left them after a search in PBEsol, and corrected for its size", "program": "VASP 6.6.1, with our DFT code for the band gap and the permittivities, and pydefect 0.10.1 for the correction"}, "notes": ["Charges from +1 to −1 were calculated, in a supercell of 96 atoms whose images lie 10.6 Å apart. There, at one mean-value k-point, away from Γ, VASP relaxed eleven defect structures with PBEsol, and then, with r²SCAN, the best at each charge that the defect held. A relaxation stops, often at its first step in the second functional, once it is predicted to gain under 4 meV more in the first or 8 meV in the second, and that gain is counted. One that runs out of steps may have up to 50 meV left. The size correction (after Kumagai and Oba) uses a static permittivity of 8.0 to 12.0 by axis. Of three sites it is on the one that is lowest at a charge of −1, by 0.68 and 0.97 eV in PBEsol. Its other charges were started only there, and on another site its levels may differ. Of the seven sites that O has, only three were calculated.", "VASP then ran HSE06 on three of the defect's structures and on the perfect cell, with the atoms held. Those are the states that were stable in r²SCAN or might become so, and the hybrid hasn't tested any other charge. The valence-band top is the perfect cell's highest level, moved by r²SCAN's step from its k-point to the true top, and the gap of 6.5 eV is HSE06's by our DFT code. These values leave out spin–orbit coupling, which hardly changes the ground state's gap.", "Only the nearest neighbours are listed, so longer bonds may be left out.", "The remaining notes are on the crystal's structure and ground state.", "The gap in r²SCAN is typically 20 to 30% too narrow, by our tests."], "caution": "Some of these results are doubtful; see the notes after them.", "structure": {"cell": {"a": 5.43, "b": 6.558, "c": 8.839, "alpha": 70.98, "beta": 87.72, "gamma": 86.04}, "sites": [["Na", "2i", 0.2399, 0.3875, 0.1057], ["Na", "2i", 0.2604, 0.1539, 0.5072], ["Hf", "2i", 0.2783, 0.7925, 0.2725], ["Si", "2i", 0.1867, 0.5606, 0.6643], ["Si", "2i", 0.2737, 0.8516, 0.8549], ["O", "2i", 0.0363, 0.0092, 0.7863], ["O", "2i", 0.0978, 0.5062, 0.326], ["O", "2i", 0.2196, 0.6139, 0.8348], ["O", "2i", 0.2167, 0.7804, 0.5138], ["O", "2i", 0.3218, 0.7849, 0.0438], ["O", "2i", 0.3879, 0.3713, 0.6627], ["O", "2i", 0.4738, 0.0701, 0.2463]], "relaxed_in": "r²SCAN", "starting_structure": "a calculated one from the Materials Cloud three-dimensional crystals database, as copied in the data set Massive Atomic Diversity"}, "values": {"host_band_gap_eV": 6.48, "stable_charges": [0, -1], "further_charges_may_be_stable": true, "transition_levels": [{"charges": "0/-1", "above_valence_band_eV": 2.31, "below_conduction_band_eV": 4.16}]}, "ground_state": {"method": "r²SCAN", "program": "our DFT code", "energy_above_hull_meV_per_atom": 0, "magnetic_order": "none"}, "notes_on_the_results": {"notes": ["The study in r²SCAN has these doubts. At a charge of +1, but for the move of the valence-band top to HSE06's, holes are bound hardly more deeply than in the perfect crystal, if at all, and may lie on the host. So that charge isn't counted. Whether a charge more positive than 0 is stable isn't known, since that turns on an energy that this method can't give. The hybrid ran only on its structures, so a level beside a charge of +1 isn't settled here either.", "As the Fermi level rises through the gap, the defect's charge goes from 0 to −1. (0/−1) lies 2.31 eV above the valence-band top and 4.16 eV below the conduction-band bottom. No positive state was found to be stable in the gap (though the crossing (+1/0) lies only 0.14 eV inside the valence band).", "Counting from the valence-band top, the study from r²SCAN's energies, in the same gap, has (+1/0) at 0.34 eV; (0/−1) at 2.37 eV. Not all of that study's levels are settled.", "At a charge of −1, it has 2 Si at 1.67 Å and 2 Na at 2.30 to 2.46 Å, where O had 2 Si at 1.67 Å and 2 Na at 2.37 to 2.53 Å. At a charge of 0, with one unpaired electron and 74% of the atoms' spin on one N, it has 2 Si at 1.74 Å and 2 Na at 2.39 to 2.50 Å, where O had 2 Si at 1.67 Å and 2 Na at 2.37 to 2.53 Å.", "At a charge of +1, HSE06 leaves a force of 1.2 eV/Å, net of any in the perfect cell, on an atom of a localised state that misses being stable by 0.14 eV, so that state might gain up to some tenths of an eV by relaxing.", "HSE06 often makes so wide a gap too narrow, by a few tenths of an eV or, in the widest, by over 2 eV, so levels may lie further from one edge or both than is given, and one just inside the true gap may be missed."], "on_the_method": {"known_error": "Only two deep acceptors' levels were checked, which were 0.06 and 0.13 eV deeper than measured."}}, "run_times": {"this_property": ["Our DFT code, r²SCAN single point (24 atoms, 45 k-points): 7 s on 16 vCPUs (AMD EPYC).", "Our DFT code, HSE06 single point (24 atoms, 18 k-points): 53 s on 16 vCPUs (AMD EPYC).", "Our DFT code, r²SCAN single point with band energies (24 atoms, 72 k-points, bands at 4 k-points): 9 s on 16 vCPUs (AMD EPYC).", "Our DFT code, r²SCAN DFPT Γ-point phonons, permittivity and Born charges with their ground state (24 atoms, 45 k-points, further k-points of its own for the field's response): 70 s on 16 vCPUs (AMD EPYC).", "pydefect, finite-size charge corrections, 12 runs: 2 to 3 s each on 4 vCPUs (AMD EPYC), summing to 26 s.", "Its runs, timed or not, include those on the perfect crystal, and the semilocal search for the defect's structures."]}}